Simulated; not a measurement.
{"formula": "Zn2NBr", "space_group": "Pna2_1", "property": "band gap", "method": {"name": "HSE06, without phonons or spin–orbit coupling, but for the values that name the coupling", "program": "dft", "known_error": "In our tests on 150 semiconductors to which it gave 1 to 4 eV, HSE06 missed the measured gap by 0.3 eV on average, and was up to about 1 eV too narrow in ionic ones."}, "structure": {"cell": {"a": 6.207, "b": 7.639, "c": 6.087}, "sites": [["Zn", "4a", 0.0076, 0.0118, 0], ["Zn", "4a", 0.1252, 0.6789, 0.2236], ["N", "4a", 0.0726, 0.1275, 0.7384], ["Br", "4a", 0.0845, 0.6156, 0.7423]], "relaxed_in": "r²SCAN", "starting_structure": "a calculated one from the Materials Project"}, "values": {"band_gap_eV": 3.38, "gap_type": "direct", "valence_top_at": "Γ", "conduction_bottom_at": "Γ", "least_direct_gap_eV": 3.38, "band_gap_with_spin_orbit_eV": 3.35}, "measured": ["Measured: band gap 3.28 eV."], "ground_state": {"method": "r²SCAN", "program": "dft", "energy_above_hull_meV_per_atom": 0, "band_gap_eV": 2.54, "magnetic_order": "none"}, "notes_on_the_results": {"notes": ["The gap with spin–orbit coupling is HSE06's, less the 0.03 eV that the coupling takes from the gap in r²SCAN on this structure."]}, "run_times": {"this_property": ["HSE06 single point with band energies (16 atoms, 36 k-points, bands at 4 k-points): 25 s on 16 vCPUs (AMD EPYC).", "r²SCAN+SOC single point with band energies (16 atoms, 36 k-points, with a search for the band edges over many further k-points): 66 s on 16 vCPUs (AMD EPYC).", "Together these used 24 vCPU-minutes.", "Of these, the runs added for a study of the band edges with spin–orbit coupling (methods run: r²SCAN+SOC) used 18 vCPU-minutes.", "A calculation may also rest on runs that weren't added for it."]}}